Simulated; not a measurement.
{"fragment": "NH", "formula": "HN", "covered_by": "Al(CH3)*, 6 in the cell, or 6.6 a nm²", "face": "CoAl(110)", "about": "Part of a network of reactions for the thermal atomic layer deposition of CoAl on itself. The slab was cut from the crystal at rev-vdW-DF2's lattice (a = 2.839 Å), and is 6.2 Å thick, with its lowest 50% of atoms held and Al and Co outermost. It's the face that NiAl and RhAl have lowest in rev-vdW-DF2, and its surface energy is 5% above that of CoAl's own lowest, (210), at the middle of the film's range of chemical potentials. In rev-vdW-DF2's tests of this slab with Cl, CO and an adatom, a finer k-mesh than the energies' moved an energy of adsorption by up to 0.02 eV (0.8%), a wider cell (where the site was the same) by 0.006 eV (0.3%), and more held layers by 0.04 eV (1.9%), where the percentages are of those energies' mean size. The clean slab has no moment in rev-vdW-DF2, but r²SCAN+rVV10 has a magnetic state that is 41 meV an atom lower, which isn't used.", "method": "Plane-wave PAW DFT in our DFT code. rev-vdW-DF2 made the structures and vibrations, from starts that learned potentials proposed, and r²SCAN+rVV10, optB88-vdW and RPBE are single points on those structures. optB88-vdW is close kin to rev-vdW-DF2, so their agreement shows little. RPBE has no dispersion, so it binds large fragments too weakly, to the slab and to each other. A star marks what is adsorbed. Energies are electronic, with no zero-point energy unless they say so. PET-MAD ran with D3 dispersion. The slab is Al32Co32, with its lowest 32 atoms held, in a cell of 0.91 nm² by 22.5 Å, with a dipole correction. Its k-mesh is 2×2 shifted for structures and 3×3 shifted for energies, which are extrapolated from a Gaussian smearing of 0.2 eV. Each energy had a search for lower electronic states. rev-vdW-DF2's also tested for a magnet, and the other methods have spin only where it found one. In a bond or a structure the slab's atoms are marked (s) and the layer's (l), and z is from the slab's highest atom under the layer alone. Atoms count as bonded within 1.22 times the sum of their covalent radii plus 0.1 Å, and hollows of different stacking aren't told apart. Wavenumbers are with the slab held still, so by the reduced mass the stretch of a bond to one of its atoms is too low, by up to about half where that atom is much the lighter. The layer is held still too, so the stretch of a heavy atom's bond to one of its light atoms can be several times too low. The layer's copies are spectators, and whatever the equation names is added to them. Every structure has that same count, which stay whole on the slab but are arranged anew, and its energy is taken against the layer alone, as its own search arranged it, which needn't be the lowest way. What is added can squeeze the spectators into the rest of a small cell, which can cost more than on a wide face at this coverage. Only a metal atom that is added, bare or in a complex, may bond to spectators, and not if one of its ligands is their like. Any other bond to one counts as another species, and so as another step. Whether such a layer would form, or last at a process's temperature, isn't tested here.", "the_layer_alone_in_rev-vdW-DF2": {"copies_by_their_bonds": {"Al to 2 Al and 2 Co": 6}, "contacts_of_bonding_length_between_copies": {"Al–Al": 4}}, "known_errors": ["Against 9 binding energies of H, O and small molecules on Ru, Rh and Ir, derived from measurements, the mean absolute error was 0.33 eV (29% of the mean size) in rev-vdW-DF2, 0.49 (43%) in r²SCAN+rVV10, 0.33 (29%) in optB88-vdW and 0.29 (25%) in RPBE. In rev-vdW-DF2, all of them were too strong. RPBE's error is mostly that of NH₃ and two alkanes, which it binds too weakly or not at all. In rev-vdW-DF2, 7 differences between them of over 0.2 eV (0.61 on average) were 25% off, and 100% had the right sign. So rev-vdW-DF2 missed our pass mark (0.2 eV and 25%, with differences under 50% off and 85% right in sign). Trends between faces are barely tested. No measured case had a halogen, a precursor or a large ligand, or was on Mo or a compound.", "That check is of clean faces. Among spectators only two values were checked, water's binding among O on Ru and CO's barrier to burning among O on Rh (with 0.44 of a layer, against the measured 0.5), and the mean absolute error was 0.18 eV (20% of the mean size) in rev-vdW-DF2, 0.33 (37%) in r²SCAN+rVV10, 0.18 (21%) in optB88-vdW and 0.27 (30%) in RPBE. These are too few for a pass.", "A lower arrangement may exist. A fragment that is no step's reactant has seldom had such a start.", "Of 161 random states and tops on covered faces, a search twice as long from another seed found one lower by over 0.1 eV for 29 (18%), by 1.12 eV at most, and only a higher one for 25. It found one for 1 of the 2 that had none.", "In 14 random cases with no spin in the narrower cells, VASP's r²SCAN+rVV10 gave the saddles' heights over their two ends within 0.008 eV of this program's on average (1.0% of their mean size), and 0.04 eV at worst."], "search": "The learned potential PET-MAD relaxed 72 starts, and then 32 changes to the lowest. Some were set aside, as it bonded to a spectator (33 starts); a spectator broke up (24 starts). Another learned potential relaxed the lowest again. DFT relaxed 5 of the proposed structures.", "reaction": "NH3(g) → NH* + H2(g)", "its_energy_eV": {"covered": {"rev-vdW-DF2": 0.09, "r²SCAN+rVV10": 0.04, "optB88-vdW": 0.05, "RPBE": 0.75, "range": "0.71 eV, 305% of their mean size (0.05 eV without RPBE)", "signs": "agree"}, "clean": {"rev-vdW-DF2": -0.51, "r²SCAN+rVV10": -0.53, "optB88-vdW": -0.55, "RPBE": 0.03}}, "rise_from_the_clean_face_eV": {"rev-vdW-DF2": 0.6, "r²SCAN+rVV10": 0.57, "optB88-vdW": 0.6, "RPBE": 0.72, "range": "0.15 eV, 24% of their mean size (0.03 eV without RPBE)", "signs": "agree"}, "in_rev-vdW-DF2": {"bonded": "N to 1 Al and 2 Co", "bonded_on_the_clean_face": "N to 1 Al and 2 Co", "bonds_to_the_slab_Å": {"N1–Al(s)": [1.84], "N1–Co(s)": [1.95, 1.95]}, "own_bonds_Å": {"N1–H2": 1.02}, "bader_charge_e": -1.1, "bader_charges_e": {"N1": -1.46, "H2": 0.36}, "work_function_eV": {"the_layer_alone": 4.23, "with_it": 4.06}, "wavenumbers_cm-1": "368 460 549 753 858 3417", "to_the_nearest_spectators_Å": ["N1–Al(l) 2.91", "N1–Al(l) 2.91", "N1–Al(l) 4.22"], "structure_Å": "N1 0.00 0.00 1.12; H2 -0.13 0.09 2.13; Al(s) 1.24 -0.88 0.08; Co(s) -1.40 -0.64 -0.09; Co(s) 0.13 1.53 -0.09; Al(l) -2.22 -1.76 1.79; Al(l) 0.92 2.68 1.79; Al(l) 1.16 -4.00 1.77"}, "doubts": ["Some of these results are doubtful; see the notes after them."], "notes_on_the_results": {"doubts": ["In rev-vdW-DF2 2 of 5 starts of NH* didn't stay as they were. The lowest of those bonded to a spectator, or changed or pushed off one, 0.04 eV below the given state, which may be short-lived."]}, "run_times": ["a search for a fragment's layers with the learned potential PET-MAD (119 atoms): 3,109 s on 16 vCPUs (AMD EPYC).", "anneals by molecular dynamics, and relaxations with a learned potential, and not DFT (94 atoms): 116 s on one shared H100.", "relaxations with a learned potential, and not DFT, 2 runs (94 to 96 atoms): 1 s each on one shared H100.", "rev-vdW-DF2 relaxation of a slab in our DFT code, 10 runs (94 to 96 atoms): 56 to 214 s each on 16 vCPUs (AMD EPYC, Intel Xeon).", "rev-vdW-DF2 single point on a slab in our DFT code, with a search for lower electronic states, 4 runs (94 to 96 atoms): 30 to 2,098 s each on 16 vCPUs (AMD EPYC, Intel Xeon).", "a search for a fragment's poses with the learned potential PET-MAD (66 atoms): 89 s on 16 vCPUs (AMD EPYC).", "a search for a fragment's poses among spectators with the learned potential PET-MAD (96 atoms): 432 s on 16 vCPUs (AMD EPYC).", "r²SCAN+rVV10 single point on a slab in our DFT code, with a search for lower electronic states, 2 runs (94 to 96 atoms): 117 to 142 s each on 16 vCPUs (Intel Xeon).", "optB88-vdW single point on a slab in our DFT code, with a search for lower electronic states, 2 runs (94 to 96 atoms): 57 s each on 16 vCPUs (Intel Xeon).", "RPBE single point on a slab in our DFT code, with a search for lower electronic states, 2 runs (94 to 96 atoms): 19 to 44 s each on 16 vCPUs (AMD EPYC, Intel Xeon).", "rev-vdW-DF2 force constants of an adsorbate by finite differences in our DFT code (96 atoms): 138 s on 16 vCPUs (Intel Xeon)."]}